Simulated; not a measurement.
{"reaction": "SiEt3 → SiEt2 + Et", "what": "Loss of Et from triethylsilicon as a radical, in the gas", "ligands": {"Et": "ethyl"}, "about": "Each species is calculated as one uncharged molecule in vacuum, in its lowest form found, whatever its form in a real solid, liquid or vapour. Molecules are chosen to fill series, and some have never been made.", "series": ["Loss of Et from MEt3 as a radical, in the gas", "Loss of X from SiX3 as a radical, in the gas", "Loss of Et from SiEtₙ as a radical, in the gas"], "method": {"program": "The DFT code, in Gaussian basis sets, with all electrons and scalar relativity (X2C).", "structures": "Shapes, conformers and spins were searched with the learned potential OrbMol-v2. The lowest few of each spin were then relaxed in PBE0-D3(BJ), which also gave the harmonic vibrations. That used x2c-TZVPPall on C and H, and the energies' basis on other atoms.", "energies": "Single points on those structures, each with a search for lower electronic states, in x2c-TZVPPall (quadruple zeta from K on) with added diffuse functions, and with no counterpoise correction. Open shells are unrestricted, and so is a singlet where that lowers it. Each species has the spin that is lowest in ωB97M-V, which is the main method. ωB97M(2) is a double hybrid.", "CCSD(T)": "On restricted Hartree–Fock orbitals, in x2c-TZVPPall, plus MP2's change on going to x2c-QZVPPall with added diffuse functions. Hf to Hg instead have cc-pwCVTZ-PP and cc-pwCVQZ-PP, with core potentials. The valence is correlated, with any shells just under it, and the rest is frozen. It isn't extrapolated to a complete basis.", "thermal_terms": "An ideal gas at 1 bar, of rigid rotors with PBE0-D3(BJ)'s unscaled harmonic vibrations. The entropy of modes under about 100 cm⁻¹ is damped by Grimme's formula. Only one conformer counts, so entropies and free energies of floppy molecules are rough. All the methods share these terms, and the spin–orbit shift.", "charges_and_bond_orders": "Intrinsic charges and spin populations come from the DFT code's own form of intrinsic atomic orbitals, and bond orders are Wiberg–Mayer indices in similar orbitals.", "spin_orbit_coupling": "Only degenerate radicals' first-order lowering is counted, from their PBE0 orbitals, or for a free atom from the DFT code's built-in PBE atom."}, "check_against_measurements": "On 36 measured main-group bond enthalpies (nearly all to H, halogens or alkyls, and none of them to Ga or In), ωB97M-V is off by a mean of 10 kJ/mol (3.1%), and passes the marks that were set beforehand. Its changes between like molecules are 18% off, and 40 of the 40 clear ones have the right sign. The other methods' mean errors are PBE0-D3(BJ) 4.7% on 39, r²SCAN-D4 5.4% on 39, ωB97M(2) 3.3%, CCSD(T) 3.3% on 38. Cases that the two ωB97M functionals were probably fitted to don't count for those.", "check_of_the_search": "Of 139 random reactions that were searched again, with 2.5 times the effort and other random starts, 0 of 263 species and 2 of 32 saddles came out over 4 kJ/mol lower. The largest fall in a barrier was 41 kJ/mol (13%). The reaction enthalpies moved by a mean of 0.1 kJ/mol (0.04%). That leaves out 1 whose repeat hadn't ended.", "products_less_reactants": {"enthalpy_at_298_K_kJ_per_mol": {"ωB97M-V": 237.8, "PBE0-D3(BJ)": 259.3, "r²SCAN-D4": 255.3, "ωB97M(2)": 246.9, "CCSD(T)": 245.3}, "agreement": "The 5 values agree on its sign. They span 22 kJ/mol, or 9% of ωB97M-V's.", "its_parts_kJ_per_mol": {"ωB97M-V electronic energy": 255.5, "spin–orbit shift": 0.0, "PBE0-D3(BJ) zero-point energy": -22.4, "heating to 298 K": 4.7}, "PBE0-D3(BJ)_entropy_at_298_K_J_per_mol_K": 187, "ωB97M-V_Gibbs_energy_at_1_bar_kJ_per_mol": {"298 K": 182, "500 K": 143, "700 K": 105}, "D3(BJ)_dispersion's_part_of_PBE0's_value_kJ_per_mol": 14.6}, "the_broken_bond_in_PBE0-D3(BJ)": {"ligand": "Et", "distances_Å": {"Si–C": 1.89}, "bond_order": 0.91, "relaxed_force_constant_N_per_m": 258, "ligand's_intrinsic_charge_e": -0.26, "ligand's_Bader_charge_e": -0.68, "electronic_energy_to_part_the_unrelaxed_fragments_kJ_per_mol": 324, "their_relaxation_afterwards_kJ_per_mol": {"the rest": -11, "the ligand": -36}}, "ceilings_on_the_rate": {"method": "A rough ceiling, as no path was searched: the equilibrium constant, times the rate at which the two products would rejoin if every collision of hard spheres 5 Å across did so, and at most kT/h. A barrier to rejoining, a change of spin or the need to line up makes the real rate lower, perhaps by powers of ten. It's the forward rate alone, in the high-pressure limit, so a small molecule at a reactor's pressure can be far slower, and a surface far faster. The rates aren't checked against measurements, and an error of 10 kJ/mol changes one 8-fold at 300 °C. The methods share their entropies, whose error can be tenfold too, and isn't in the spread.", "200 °C": {"log10_of_the_rate_per_s": {"ωB97M-V": -6.5, "PBE0-D3(BJ)": -8.9, "r²SCAN-D4": -8.4, "ωB97M(2)": -7.5, "CCSD(T)": -7.3}, "spread_across_methods_in_powers_of_ten": 2.4, "in_ωB97M-V": {"set_by": "the products' parting", "ΔH_kJ_per_mol": 238, "log10_of_the_prefactor_of_exp(−ΔH/RT)_per_s": 19.8}}, "300 °C": {"log10_of_the_rate_per_s": {"ωB97M-V": -1.9, "PBE0-D3(BJ)": -3.9, "r²SCAN-D4": -3.5, "ωB97M(2)": -2.7, "CCSD(T)": -2.6}, "spread_across_methods_in_powers_of_ten": 2.0, "in_ωB97M-V": {"set_by": "the products' parting", "ΔH_kJ_per_mol": 238, "log10_of_the_prefactor_of_exp(−ΔH/RT)_per_s": 19.8}}, "400 °C": {"log10_of_the_rate_per_s": {"ωB97M-V": 1.3, "PBE0-D3(BJ)": -0.4, "r²SCAN-D4": 0.0, "ωB97M(2)": 0.6, "CCSD(T)": 0.7}, "spread_across_methods_in_powers_of_ten": 1.7, "in_ωB97M-V": {"set_by": "the products' parting", "ΔH_kJ_per_mol": 237, "log10_of_the_prefactor_of_exp(−ΔH/RT)_per_s": 19.7}}}, "species": [{"species": "SiEt3", "name": "triethylsilicon", "formula": "C6H15Si", "spin": "doublet", "⟨S²⟩_in_ωB97M-V": 0.751, "starts_relaxed": {"by the learned potential": 32, "by DFT, until clearly higher": 3}, "in_PBE0-D3(BJ)": {"bonds_to_the_centre": [{"ligand": "Et", "count": 3, "distances_Å": {"Si–C": 1.889}, "bond_order": 0.91, "relaxed_force_constant_N_per_m": 259, "ligand's_intrinsic_charge_e": -0.27}], "angles_degrees": {"C–Si–C": [110, 111]}, "centre's_charge_e": {"intrinsic": 0.8, "Bader": 2.06}, "centre's_intrinsic_spin_population": 0.89, "dipole_moment_D": 0.77, "highest_filled_level_eV": -5.15, "orbital_gap_eV": 3.63, "zero_point_energy_kJ_per_mol": 515.9, "entropy_at_298_K_J_per_mol_K": 429, "strongest_harmonic_infrared_bands_[cm⁻¹,km/mol]": [[719, 97], [1036, 60], [3039, 115], [3107, 89], [3114, 87]], "atoms_Å": "Si 0.000 0.000 0.000; C -1.116 -1.481 2.204; C -1.301 -0.231 1.350; H -1.893 -1.568 2.967; H -1.149 -2.386 1.595; H -0.153 -1.473 2.720; H -2.287 -0.235 0.877; H -1.279 0.666 1.983; C 0.742 1.981 -1.955; C -0.299 1.636 -0.895; H 0.523 2.934 -2.442; H 0.785 1.215 -2.732; H 1.742 2.059 -1.522; H -1.299 1.606 -1.338; H -0.337 2.425 -0.132; C 1.994 1.053 1.764; C 1.740 -0.050 0.735; H 1.300 0.983 2.605; H 3.006 0.999 2.171; H 1.871 2.046 1.325; H 1.898 -1.034 1.187; H 2.464 0.020 -0.082"}}, {"species": "SiEt2", "name": "diethylsilicon", "formula": "C4H10Si", "spin": "singlet", "spins_tried": ["singlet", "triplet"], "starts_relaxed": {"by the learned potential": 38, "by DFT, until clearly higher": 5}, "in_PBE0-D3(BJ)": {"bonds_to_the_centre": [{"ligand": "Et", "count": 2, "distances_Å": {"Si–C": 1.899}, "bond_order": 0.96, "relaxed_force_constant_N_per_m": 236, "ligand's_intrinsic_charge_e": -0.28}], "angles_degrees": {"C–Si–C": [98]}, "centre's_charge_e": {"intrinsic": 0.56, "Bader": 1.41}, "dipole_moment_D": 1.48, "highest_filled_level_eV": -5.88, "orbital_gap_eV": 3.79, "zero_point_energy_kJ_per_mol": 337.6, "entropy_at_298_K_J_per_mol_K": 360, "strongest_harmonic_infrared_bands_[cm⁻¹,km/mol]": [[621, 48], [666, 52], [2966, 39], [3040, 105], [3110, 102]], "atoms_Å": "Si 0.000 0.000 0.000; C 2.364 -1.397 -0.983; C 1.811 -0.040 -0.570; H 1.718 -1.883 -1.717; H 3.362 -1.320 -1.420; H 2.434 -2.072 -0.126; H 1.795 0.644 -1.436; H 2.461 0.457 0.160; C -1.343 2.335 1.117; C 0.014 1.721 0.803; H -1.255 3.262 1.689; H -1.892 2.568 0.202; H -1.966 1.648 1.695; H 0.648 2.410 0.233; H 0.575 1.539 1.737"}}, {"species": "Et", "name": "ethyl radical", "formula": "C2H5", "smiles": "[CH2]C", "spin": "doublet", "⟨S²⟩_in_ωB97M-V": 0.753}], "run_times": ["search over shapes, conformers and spins, with the learned potential OrbMol-v2, 3 runs (7 to 22 atoms): 14 to 73 s each on 4 vCPUs (AMD EPYC, Intel Xeon).", "PBE0-D3(BJ) relaxations and vibrations, in the DFT code (22 atoms): 154 s on 8 vCPUs (AMD EPYC).", "single points in four functionals, with PBE0's charges and bond orders, in the DFT code (22 atoms): 84 s on 8 vCPUs (AMD EPYC).", "PBE0-D3(BJ) relaxations and vibrations, in the DFT code, 2 runs (7 to 15 atoms): 20 to 164 s each on 4 vCPUs (AMD EPYC).", "single points in four functionals, with PBE0's charges and bond orders, in the DFT code, 2 runs (7 to 15 atoms): 19 to 241 s each on 4 vCPUs (AMD EPYC).", "CCSD(T) in a triple-zeta basis, and MP2 in a quadruple-zeta one, in the DFT code, in which at least one calculation stopped for want of memory (22 atoms): 118 s on 16 vCPUs (AMD EPYC).", "CCSD(T) in a triple-zeta basis, and MP2 in a quadruple-zeta one, in the DFT code (22 atoms): 848 s on 32 vCPUs (Intel Xeon).", "CCSD(T) in a triple-zeta basis, and MP2 in a quadruple-zeta one, in the DFT code (15 atoms): 47 s on 16 vCPUs (AMD EPYC).", "CCSD(T) in a triple-zeta basis, and MP2 in a quadruple-zeta one, in the DFT code (7 atoms): 9 s on 4 vCPUs (AMD EPYC).", "PBE0-D3(BJ) single points of the two unrelaxed fragments, in the DFT code (15 atoms): 17 s on 4 vCPUs (AMD EPYC)."]}